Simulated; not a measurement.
{"formula": "CaAg2CuF6", "space_group": "P2_1/c", "property": "electric field gradients and quadrupole couplings", "method": {"name": "r²SCAN+U (U = 3 eV on Cu)", "program": "dft", "known_error": "In our tests on 74 crystals, none a known magnet or with a U, 83 quadrupole couplings lay typically 10% from the measured ones, but small ones can be far off, and in four salts with nearly degenerate d orbitals Fe's Mössbauer splittings were mostly 1.6 to 3 times too large."}, "notes": ["The gradients are for atoms at rest. Vzz is the tensor's principal value of largest size. A coupling is the size of eQVzz/h, for the isotope's tabulated quadrupole moment Q (Stone, IAEA, INDC(NDS)-0833, 2021). A site's number counts its element's sites in the structure's order.", "The gradients are those of the magnetic state, whose order, uneven filling of the orbitals or slight distortion can give a site a gradient or an asymmetry that the structure's symmetry forbids. Where it makes a site's atoms differ, the largest is given. An NQR line leaves out the hyperfine field of that order, which would split it.", "The remaining notes are on the crystal's structure and ground state.", "In our tests on five chlorides and bromides, the gap in r²SCAN with a U was up to 1.5 eV too narrow. We have tested no fluoride, whose gap may be several eV too narrow.", "r²SCAN+U can choose the wrong magnetic order, or give one to a crystal that really has none.", "Where Cu is beyond divalent, the gap and the moments can be false: r²SCAN with a U gave both to LaCuO₃, whose films are paramagnetic metals (Wang et al., arXiv:2504.07369, 2025)."], "caution": "Some of these results are doubtful; see the notes after them.", "values": {"sites": {"Ag": {"Vzz_1e21_V_per_m2": 3.88, "asymmetry": 0.81}, "Ca": {"Vzz_1e21_V_per_m2": -1.63, "asymmetry": 0.87, "isotope": "43Ca", "quadrupole_coupling_size_MHz": 1.61, "highest_NQR_line_MHz": 0.316}, "Cu": {"Vzz_1e21_V_per_m2": -26.0, "asymmetry": 0.03, "Vzz_axis": "at 89° to its shortest bond (to F)", "isotope": "63Cu", "quadrupole_coupling_size_MHz": 139, "highest_NQR_line_MHz": 69.3}, "F1": {"Vzz_1e21_V_per_m2": 2.46, "asymmetry": 0.76}, "F2": {"Vzz_1e21_V_per_m2": 6.14, "asymmetry": 0.24}, "F3": {"Vzz_1e21_V_per_m2": 6.49, "asymmetry": 0.17}}}, "structure": {"cell": {"a": 5.64, "b": 5.706, "c": 10.057, "beta": 121.78}, "sites": [["Ag", "4e", 0.2709, 0.0462, 0.754], ["Ca", "2a", 0, 0, 0], ["Cu", "2d", 0.5, 0, 0.5], ["F", "4e", 0.1415, 0.043, 0.2509], ["F", "4e", 0.2858, 0.6911, 0.0581], ["F", "4e", 0.3727, 0.2239, 0.0564]], "relaxed_in": "r²SCAN+U (U = 3 eV on Cu)", "starting_structure": "a calculated one from the Alexandria database"}, "ground_state": {"method": "r²SCAN+U", "program": "dft", "energy_above_hull_meV_per_atom": 48, "magnetic_order": "ferromagnetic", "kind_of_order_is_decided_in_this_method": false}, "notes_on_the_results": {"notes": ["Among the atoms of Cu, Vzz lies along 2 different directions.", "By Löwdin's projections, Cu's d orbitals hold 9.15 electrons, and dxy + dx²−y² − (dxz + dyz)/2 − dz² is −0.80, with z along the axis of Vzz. These counts move charge from anions to cations, so they compare only between sites with like neighbours, and to about 0.03 electron. A positive imbalance makes Vzz more positive, but uneven p orbitals, which aren't counted, often outweigh it.", "Where the asymmetry is near 1, Vzz's sign and axis say little.", "The remaining notes are on the crystal's structure and ground state.", "The magnetic order is undecided, since the lowest states are too close to rank with confidence.", "The electrons with a U may settle in several states, and this is the lowest that a search found in this cell."]}, "run_times": {"this_property": ["r²SCAN+U single point with electric field gradients (20 atoms, 150 k-points, spin-polarised): 34 s on 16 vCPUs (AMD EPYC).", "r²SCAN+U single point (20 atoms, 150 k-points, spin-polarised): 44 s on 16 vCPUs (AMD EPYC).", "Together these used 21 vCPU-minutes."]}}